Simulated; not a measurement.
{"formula": "Ba4RhSbO8", "space_group": "Cmmm", "property": "point defect", "of": {"defect": "La on Ba's site", "site": ["Ba", "4i", 0, 0.3535, 0]}, "method": {"name": "DD-RSH-CAM supercell at one k-point, with the atoms held where r²SCAN left them after a search in PBEsol, and corrected for its size", "program": "VASP 6.6.1, with our DFT code for the band gap and the permittivities, and pydefect 0.10.1 for the correction", "known_error": "Seventeen donors' levels were 0.19 eV from measured ones on average, but the six deeper than 0.1 eV were 0.4 off and the worst 1.7."}, "notes": ["Charges from +1 to −1 were calculated, in a supercell of 84 atoms whose images lie 11.5 Å apart. There, at one mean-value k-point, away from Γ, VASP relaxed eleven defect structures with PBEsol, and then, with r²SCAN, the best at each charge that the defect held. A relaxation stops, often at its first step in the second functional, once it is predicted to gain under 4 meV more in the first or 8 meV in the second, and that gain is counted. One that runs out of steps may have up to 50 meV left. The size correction (after Kumagai and Oba) uses a static permittivity of 12.8 to 15.8 by axis. Of two sites it is on the one that is lowest at a charge of +1, by 0.28 eV in PBEsol. Its other charges were started only there, and on another site its levels may differ."], "caution": "Some of these results are doubtful; see the notes after them.", "structure": {"cell": {"a": 5.76, "b": 13.321, "c": 5.76}, "sites": [["Ba", "4i", 0, 0.3535, 0], ["Ba", "4j", 0, 0.144, 0.5], ["Rh", "2a", 0, 0, 0], ["Sb", "2c", 0.5, 0, 0.5], ["O", "4i", 0, 0.158, 0], ["O", "4j", 0, 0.3509, 0.5], ["O", "8o", 0.2535, 0, 0.2576]], "relaxed_in": "r²SCAN", "starting_structure": "a guess, made by putting other elements into another crystal's structure, and relaxing or resizing it with learned potentials"}, "values": {"stable_charges": null, "transition_levels": null}, "ground_state": {"method": "r²SCAN", "program": "our DFT code", "energy_above_hull_meV_per_atom": 0, "magnetic_order": "none"}, "notes_on_the_results": {"notes": ["VASP then ran DD-RSH-CAM on two of the defect's structures and on the perfect cell, with the atoms held. Those are the states that were stable in r²SCAN or might become so, with any other spin that lay lowest in PBEsol but that neither of the two could hold, and the hybrid hasn't tested any other charge. The valence-band top is the perfect cell's highest level, moved by r²SCAN's step from its k-point to the true top, and the gap of 3.4 eV is DD-RSH-CAM's by our DFT code. These values leave out spin–orbit coupling, which narrows the ground state's gap by 0.02 eV. DD-RSH-CAM's share of exact exchange falls from 100% at short range to 22% at long range, which is the inverse of the crystal's electronic permittivity, and is half way between at 0.3 Å. Where a band edge is made of d levels whose shell isn't full, DD-RSH-CAM's gap can be far too wide: by 1 to 3 eV in the monoxides from MnO to NiO (Liu et al., 2020, J. Phys.: Condens. Matter 32, 015502). In our tests it is 0.7 eV too wide in TiO₂, whose shell is empty, and in LiCoO₂, whose cobalt has no moment, it is 6.5 eV where HSE06 gives 4.2.", "Its levels in DD-RSH-CAM aren't settled, since at a charge of 0 a carrier has a wide orbital, which in so small a cell gains up to 0.3 eV too much by exchange with itself.", "Counting from the valence-band top, the study from r²SCAN's energies, in HSE06's gap of 1.8 eV, has (+1/0) not settled.", "These further numbers aren't settled. By DD-RSH-CAM's own states, at +1 and 0, (+1/0) lies 0.35 eV below the conduction-band bottom. The energy of so spread an electron depends on the cell. At its one k-point, the perfect crystal's lowest empty level lies 0.20 eV above the conduction-band bottom, and the electron gains up to 0.35 eV by exchange with itself.", "The remaining notes are on the crystal's structure and ground state.", "In our tests on compounds of Rh, Ir, Pd, Pt or Au with oxygen or a halogen, so narrow a gap in r²SCAN was typically 45 to 65% narrower than HSE06's, which may itself be too wide."]}, "run_times": {"this_property": ["Our DFT code, r²SCAN DFPT permittivity and Born charges with their ground state (14 atoms, 200 k-points, further k-points of its own for the field's response): 73 s on 16 vCPUs (AMD EPYC).", "Our DFT code, RPA@r²SCAN dielectric matrix at one q-point with its ground state (14 atoms, 4 k-points, 922 empty bands, 150 eV screening cutoff): 37 s on 16 vCPUs (Intel Xeon).", "Our DFT code, DD-RSH-CAM single point (14 atoms, 90 k-points): 96 s on 16 vCPUs (Intel Xeon).", "Our DFT code, DD-RSH-CAM's screened stand-in single point with band energies (14 atoms, 90 k-points, bands at 4 k-points): 2.8 min on 16 vCPUs (Intel Xeon).", "Our DFT code, r²SCAN single point (14 atoms, 48 k-points): 5 s on 4 vCPUs (AMD EPYC).", "Our DFT code, HSE06 single point with band energies (14 atoms, 90 k-points, bands at 4 k-points): 2.3 min on 16 vCPUs (Intel Xeon).", "Our DFT code, r²SCAN single point with band energies (14 atoms, 90 k-points, bands at 4 k-points): 10 s on 4 vCPUs (AMD EPYC).", "Our DFT code, r²SCAN DFPT Γ-point phonons, permittivity and Born charges with their ground state (14 atoms, 200 k-points, further k-points of its own for the field's response): 98 s on 16 vCPUs (AMD EPYC).", "pydefect, finite-size charge corrections, 11 runs: 2 s each on 4 vCPUs, summing to 22 s.", "Its runs, timed or not, include those on the perfect crystal, and the semilocal search for the defect's structures."]}}